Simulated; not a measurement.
{"formula": "Na2ZnCoF7", "space_group": "Imma", "property": "band gap", "method": {"name": "HSE06, without phonons or spin–orbit coupling", "program": "dft", "known_error": "In our tests on 44 magnetic insulators of 3d metals, HSE06 missed the measured gap, mostly an edge of absorption, by 0.7 eV on average, and was usually too wide."}, "notes": ["Whether the gap is direct is judged in the zone of the magnetic cell, which is twice as large as the crystal's primitive cell and folds its bands.", "Excitations within a partly filled d shell can absorb light far below this gap.", "The remaining notes are on the crystal's structure and ground state.", "r²SCAN+U can choose the wrong magnetic order, or give one to a crystal that really has none."], "structure": {"cell": {"a": 7.204, "b": 10.3, "c": 7.384}, "sites": [["Na", "4a", 0, 0, 0], ["Na", "4c", 0.25, 0.25, 0.25], ["Zn", "4d", 0.25, 0.25, 0.75], ["Co", "4b", 0, 0, 0.5], ["F", "4e", 0, 0.25, 0.8549], ["F", "8h", 0, 0.0898, 0.2715], ["F", "16j", 0.2002, 0.1157, 0.558]], "relaxed_in": "r²SCAN+U (U = 2.3 eV on Co)", "starting_structure": "a guess, made by putting other elements into another crystal's structure, and relaxing or resizing it with learned potentials"}, "values": {"band_gap_eV": 3.38, "gap_type": "direct", "least_direct_gap_eV": 3.38, "sizes_of_the_largest_moments_within_atomic_spheres_μB": {"Co": 3.23, "F": 0.11}}, "ground_state": {"method": "r²SCAN+U", "program": "dft", "energy_above_hull_meV_per_atom": 11, "band_gap_eV": 1.56, "magnetic_order": "antiferromagnetic"}, "run_times": {"this_property": ["HSE06 single point with band energies (44 atoms, 18 k-points, bands at 6 k-points, spin-polarised): 94 s on 32 vCPUs (Intel Xeon)."]}}